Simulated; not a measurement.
{"formula": "RbMnAs", "space_group": "P4/nmm", "property": "quasiparticle band gap", "method": {"name": "G₀W₀ from r²SCAN, without phonons or spin–orbit coupling, but for the values that name the coupling", "program": "VASP 6.6.1", "known_error": "In our tests on 16 magnetic insulators of 3d metals, G₀W₀ from r²SCAN missed the measured gap, mostly an optical one, by 0.35 eV on average and by 1.1 at worst, and was usually too narrow."}, "notes": ["Whether the gap is direct is judged in the zone of the magnetic cell, which is twice as large as the crystal's primitive cell and folds its bands.", "VASP gives the quasiparticle levels, in the ground state's magnetic order, and our own scripts extrapolate them in k-points and basis and interpolate them between k-points.", "The remaining notes are on the crystal's structure and ground state.", "r²SCAN+rVV10 can choose the wrong magnetic order, or give one to a crystal that really has none."], "values": {"band_gap_eV": 1.42, "gap_type": "direct", "least_direct_gap_eV": 1.42, "numerical_error_eV": 0.16, "band_gap_with_spin_orbit_eV": 1.37, "band_gap_in_r²SCAN_eV": 1.27, "quasiparticle_weight_at_valence_top": 0.73, "quasiparticle_weight_at_conduction_bottom": 0.77}, "structure": {"origin_choice": 2, "cell": {"a": 4.381, "c": 8.14}, "sites": [["Rb", "2c", 0.25, 0.25, 0.3555], ["Mn", "2a", 0.75, 0.25, 0], ["As", "2c", 0.25, 0.25, 0.8271]], "relaxed_in": "r²SCAN+rVV10", "starting_structure": "a measured one from the Crystallography Open Database"}, "ground_state": {"method": "r²SCAN+rVV10", "program": "our DFT code", "energy_above_hull_meV_per_atom": 0, "band_gap_eV": 1.22, "magnetic_order": "antiferromagnetic"}, "notes_on_the_results": {"notes": ["By their charge within the atoms' spheres, the states at the top are 36% Mn d and 19% As p, and those at the bottom 12% As s. At the bottom, most of the charge lies between the spheres. At the k-points that were calculated, the lowest empty level with 35% or more of its charge in d orbitals lies 0.46 eV above the bottom. It has 40% in them, with most on Mn. In r²SCAN that margin is 0.10 eV. In these runs r²SCAN's own gap is 1.27 eV. The electrons' permittivity ε∞, in the RPA on r²SCAN's orbitals, is 6.6 on the finest mesh, and 7.4 on the one before. The quasiparticles' weights Z are 0.73 at the top and 0.77 at the bottom.", "Convergence: meshes of 4, 16 and 36 k-points, with the screening and the empty bands cut off at 100 eV, put the two edge states 1.44 eV apart. Extrapolating the mesh changes that by +0.01 eV, and extrapolating the basis by −0.02 eV. These steps are numerical, and only their sum is G₀W₀'s gap. The basis's effect was found by G₀W₀ from r²SCAN+U on a coarse mesh, in the chemical cell with parallel spins, with cutoffs of up to 360 eV, and carried to these states by a fit on their orbitals. The gap's numerical error is about ±0.16 eV, mostly from the basis.", "With spin–orbit coupling and the spins along c, the gap is 1.37 eV and the lowest empty d level lies 0.46 eV above the bottom. The shifts are those of like states in self-consistent r²SCAN+U, at the edges' k-points and others near them in energy. That run has a U of 4 eV, starts from the collinear filling of the d orbitals, and tries no other."]}, "run_times": {"this_property": ["Our DFT code, r²SCAN+rVV10 single point with band energies (12 atoms, 144 k-points, bands at 8 k-points, spin-polarised): 22 s on 16 vCPUs (Intel Xeon)."]}}